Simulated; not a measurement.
{"step": "HF* + O* → OH* + F*", "face": "Ir(211)", "about": "Part of a network of reactions for the thermal atomic layer deposition of Ir on itself. The slab was cut from the crystal at rev-vdW-DF2's lattice (a = 3.859 Å), and is 8.5 Å thick, with its lowest 50% of atoms held. It has (111) terraces three atoms wide, between (100) steps. In rev-vdW-DF2's tests of this slab with Cl, CO and an adatom, a finer k-mesh than the energies' moved an energy of adsorption by up to 0.008 eV (0.4%), a wider cell (where the site was the same) by 0.009 eV (0.5%), and more held layers by 0.02 eV (1.2%), where the percentages are of those energies' mean size.", "method": "Plane-wave PAW DFT in our DFT code. rev-vdW-DF2 made the structures and vibrations, from starts that learned potentials proposed, and r²SCAN+rVV10, optB88-vdW and RPBE are single points on those structures. optB88-vdW is close kin to rev-vdW-DF2, so their agreement shows little, and RPBE has no dispersion, so it binds large fragments too weakly. A star marks what is adsorbed. Each fragment is alone in its cell on a clean face, where a film that grows is crowded and rough. Energies are electronic, with no zero-point energy unless they say so. The slab is Ir72, with its lowest 36 atoms held, in a cell of 1.09 nm² by 25 Å, with a dipole correction. Its k-mesh is 2×2 shifted for structures and 3×3 shifted for energies, which are extrapolated from a Gaussian smearing of 0.2 eV. Each energy had a search for lower electronic states. rev-vdW-DF2's also tested for a magnet, and the other methods have spin only where it found one. Wavenumbers are with the slab held still, so by the reduced mass the stretch of a bond to one of its atoms is too low, by up to about half where that atom is much the lighter. Reactants and products are each at their lowest found, and apart, from runs that aren't among those timed here. Atoms count as bonded within 1.22 times the sum of their covalent radii plus 0.1 Å, and hollows of different stacking aren't told apart.", "search": "The learned potential PET-MAD began 18 scans and 40 guesses with the bonds half made, and refined the lowest, which it also tried at 24 other places. Another learned potential climbed from 32 copies of the lowest tops. DFT tried 2 of the lowest paths, and a lower one may exist. Moves between sites and conformers are taken to be faster than the step. One calculator jumped between all these structures, which is the likely cause of any warning on its trajectory's energy.", "known_errors": ["Against 15 barriers of small molecules on Ru, Rh, Ir and NiAl, derived from measurements (three are those of functionals that match molecular beams, one of them RPBE), the mean absolute error was 0.41 eV (46% of the mean size) in rev-vdW-DF2, 0.50 (55%) in r²SCAN+rVV10, 0.35 (39%) in optB88-vdW and 0.16 (18%) in RPBE. On average rev-vdW-DF2 put the 7 from the gas 0.56 eV (77%) too low, the 5 splittings on the surface 0.29 eV (31%) too low and the 3 recombinations 0.28 eV (22%) too high. In rev-vdW-DF2, 29 differences between them of over 0.2 eV (0.87 on average) were 58% off, and 86% had the right sign. So rev-vdW-DF2 missed our pass mark (0.2 eV and 25%, with differences under 50% off and 85% right in sign). RPBE met it. Trends between faces are barely tested. No measured case had a halogen, a precursor or a large ligand, or was on Mo or a silicide.", "A random 162 steps were searched again on PET-MAD alone, about three times as hard and from another seed. In rev-vdW-DF2 its top was over 0.1 eV lower (about 14% of a typical barrier) in 24, and that much higher in 11. Only 10 of the lower ones were converged saddles that lead to the products, and those were at most 0.5 eV lower.", "As a test of the program alone, VASP made r²SCAN+rVV10 single points on the same structures for 1099 steps of smaller fragments without spin. Its barriers differed from our DFT code's by a mean 0.004 eV (0.6% of their mean size), and by at most 0.03."], "outcome": "The top is a saddle that was converged on DFT's forces, with a negative curvature along its mode. DFT relaxations from its two sides gave the structures before and after it. Those could stop at 0.05 eV/Å, so either may be a shelf and no true minimum.", "top_above_the_reactants_eV": {"rev-vdW-DF2": 0.04, "r²SCAN+rVV10": 0.01, "optB88-vdW": 0.04, "RPBE": 0.2, "range": "0.19 eV, of values near zero (0.03 eV without RPBE)"}, "reaction_energy_eV": {"rev-vdW-DF2": -0.56, "r²SCAN+rVV10": -0.73, "optB88-vdW": -0.58, "RPBE": -0.45, "range": "0.28 eV, 48% of their mean size (0.17 eV without RPBE)", "signs": "agree"}, "rates": {"about": "By transition-state theory, at kT/h over the highest in free energy of the top and the two sides, with no tunnelling, diffusion or count of equivalent paths. Where two fragments meet, a constant is per site, and is to be multiplied by both coverages. The adsorbate's atoms vibrate harmonically on a rigid slab, with imaginary modes and those under 50 cm⁻¹ raised to that, which understates the entropy of what is loosely bound.", "°C": [200, 300, 400], "forward": {"rev-vdW-DF2_zero_point_change_to_the_top_eV": -0.03, "rev-vdW-DF2_prefactor_over_the_top_at_300_°C_per_s": "1.5e+11", "log10_rate_constant_per_s": {"rev-vdW-DF2": [11.1, 11.1, 11.0], "r²SCAN+rVV10": [11.4, 11.3, 11.2], "optB88-vdW": [11.1, 11.1, 11.0], "RPBE": [9.5, 9.7, 9.9], "range": [1.9, 1.6, 1.3], "range_without_RPBE": [0.3, 0.2, 0.2]}}, "backward": {"rev-vdW-DF2_zero_point_change_to_the_top_eV": -0.09, "rev-vdW-DF2_prefactor_over_the_top_at_300_°C_per_s": "1.8e+12", "log10_rate_constant_per_s": {"rev-vdW-DF2": [6.8, 7.8, 8.4], "r²SCAN+rVV10": [5.3, 6.5, 7.4], "optB88-vdW": [6.6, 7.6, 8.3], "RPBE": [6.3, 7.3, 8.1], "range": [1.5, 1.3, 1.0], "range_without_RPBE": [1.5, 1.3, 1.0]}}}, "in_rev-vdW-DF2": {"apart": {"HF*": "no bond to the slab", "O*": "O to 2 Ir", "F*": "F to 2 Ir", "OH*": "O to 2 Ir"}, "along_the_path": {"before": {"eV_against_the_top_on_the_structures_mesh": -0.04, "parting_F1–H2_Å": 0.96, "forming_H2–O3_Å": 1.69, "bonded": "O to 2 Ir"}, "top": {"eV_against_the_top_on_the_structures_mesh": 0.0, "parting_F1–H2_Å": 1.09, "forming_H2–O3_Å": 1.32, "bonded": "F to 1 Ir; O to 2 Ir"}, "after": {"eV_against_the_top_on_the_structures_mesh": -0.2, "parting_F1–H2_Å": 1.68, "forming_H2–O3_Å": 1.01, "bonded": "F to 1 Ir; O to 2 Ir"}}, "at_the_top": {"bonds_to_the_slab_Å": {"F1–Ir(s)": [2.27], "O3–Ir(s)": [2.0, 2.0]}, "own_bonds_Å": {"F1–H2": 1.09}, "bader_charge_e": -0.9, "bader_charges_e": {"F1": -0.68, "H2": 0.66, "O3": -0.89}, "work_function_eV": {"clean": 5.53, "with_it": 5.76}, "d_band_centre_of_the_bonded_atoms_when_clean_eV": -2.03, "largest_move_of_a_slab_atom_Å": 0.09, "wavenumbers_cm-1": "347i 125 164 344 356 504 998 1126 1438", "structure_Å": "F1 0.00 0.00 1.54; H2 0.68 0.84 1.73; O3 1.50 1.84 1.50; Ir(s) 0.18 0.23 -0.70; Ir(s) 0.52 2.84 0.07; Ir(s) 2.68 1.08 0.07"}}, "run_times": ["a search for a fragment's poses with the learned potential PET-MAD (74 atoms): 125 s on 16 vCPUs (AMD EPYC).", "a search for a step's saddles with the learned potential PET-MAD (75 atoms): 1,466 s on 16 vCPUs (Intel Xeon).", "rev-vdW-DF2 search for a saddle and its ends in our DFT code, with the learned potential PET-MAD choosing the steps (75 atoms): 489 s on 16 vCPUs (AMD EPYC).", "rev-vdW-DF2 relaxation of a slab in our DFT code (72 atoms): 37 s on 16 vCPUs (AMD EPYC).", "rev-vdW-DF2 single point on a slab in our DFT code, with a search for lower electronic states, 3 runs (72 to 75 atoms): 23 to 376 s each on 16 vCPUs (AMD EPYC).", "r²SCAN+rVV10 single point on a slab in our DFT code, with a search for lower electronic states, 2 runs (72 to 75 atoms): 120 to 198 s each on 16 vCPUs (AMD EPYC).", "optB88-vdW single point on a slab in our DFT code, with a search for lower electronic states, 2 runs (72 to 75 atoms): 48 to 147 s each on 16 vCPUs (AMD EPYC, Intel Xeon).", "RPBE single point on a slab in our DFT code, with a search for lower electronic states, 2 runs (72 to 75 atoms): 37 to 39 s each on 16 vCPUs (AMD EPYC).", "searches for saddles and their ends with a learned potential, and not DFT (75 atoms): 14 s on one shared H100.", "rev-vdW-DF2 force constants of an adsorbate by finite differences in our DFT code (75 atoms): 270 s on 16 vCPUs (AMD EPYC)."]}